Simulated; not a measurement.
{"reaction": "AlMe2Cl(CO) → AlMe2Cl + CO", "what": "Loss of CO from carbonylchlorodimethylaluminium as a neutral molecule, in the gas", "ligands": {"Me": "methyl", "CO": "carbonyl"}, "about": "Each species is calculated as one uncharged molecule in vacuum, in its lowest form found, whatever its form in a real solid, liquid or vapour. Molecules are chosen to fill series, and some have never been made.", "series": ["Loss of L from AlMe2ClL as a neutral molecule, in the gas"], "method": {"program": "The DFT code, in Gaussian basis sets, with all electrons and scalar relativity (X2C).", "structures": "Shapes, conformers and spins were searched with the learned potential OrbMol-v2. The lowest few of each spin were then relaxed in PBE0-D3(BJ), which also gave the harmonic vibrations. That used x2c-TZVPPall on C and H, and the energies' basis on other atoms.", "energies": "Single points on those structures, each with a search for lower electronic states, in x2c-TZVPPall (quadruple zeta from K on) with added diffuse functions, and with no counterpoise correction. Open shells are unrestricted, and so is a singlet where that lowers it. Each species has the spin that is lowest in ωB97M-V, which is the main method. ωB97M(2) is a double hybrid.", "CCSD(T)": "On restricted Hartree–Fock orbitals, in x2c-TZVPPall, plus MP2's change on going to x2c-QZVPPall with added diffuse functions. Hf to Hg instead have cc-pwCVTZ-PP and cc-pwCVQZ-PP, with core potentials. The valence is correlated, with any shells just under it, and the rest is frozen. It isn't extrapolated to a complete basis.", "thermal_terms": "An ideal gas at 1 bar, of rigid rotors with PBE0-D3(BJ)'s unscaled harmonic vibrations. The entropy of modes under about 100 cm⁻¹ is damped by Grimme's formula. Only one conformer counts, so entropies and free energies of floppy molecules are rough. All the methods share these terms, and the spin–orbit shift.", "charges_and_bond_orders": "Intrinsic charges and spin populations come from the DFT code's own form of intrinsic atomic orbitals, and bond orders are Wiberg–Mayer indices in similar orbitals.", "spin_orbit_coupling": "Only degenerate radicals' first-order lowering is counted, from their PBE0 orbitals, or for a free atom from the DFT code's built-in PBE atom."}, "check_against_measurements": "On 25 measured binding enthalpies of neutral ligands (mostly CO on transition metals, and amines and ethers on group 13), ωB97M-V is off by a mean of 13 kJ/mol (12%), and misses the marks that were set beforehand. Its changes between like molecules are 52% off, and 23 of the 27 clear ones have the right sign. The other methods' mean errors are PBE0-D3(BJ) 14% (a miss), r²SCAN-D4 17% (a miss), ωB97M(2) 27% (a miss), CCSD(T) 9.9% on 18. CCSD(T)'s leaves out 2 cases with a free Cu atom or opposed spins, withheld by a rule made after this check showed that such values can be far off.", "check_of_the_search": "Of 139 random reactions that were searched again, with 2.5 times the effort and other random starts, 0 of 263 species and 2 of 32 saddles came out over 4 kJ/mol lower. The largest fall in a barrier was 41 kJ/mol (13%). The reaction enthalpies moved by a mean of 0.1 kJ/mol (0.04%). That leaves out 1 whose repeat hadn't ended.", "products_less_reactants": {"enthalpy_at_298_K_kJ_per_mol": {"ωB97M-V": 28.3, "PBE0-D3(BJ)": 37.5, "r²SCAN-D4": 39.9, "ωB97M(2)": 29.9, "CCSD(T)": 28.8}, "agreement": "The 5 values agree on its sign. They span 12 kJ/mol, or 41% of ωB97M-V's.", "its_parts_kJ_per_mol": {"ωB97M-V electronic energy": 33.3, "spin–orbit shift": 0.0, "PBE0-D3(BJ) zero-point energy": -6.4, "heating to 298 K": 1.4}, "PBE0-D3(BJ)_entropy_at_298_K_J_per_mol_K": 138, "ωB97M-V_Gibbs_energy_at_1_bar_kJ_per_mol": {"298 K": -13, "500 K": -41, "700 K": -69}, "D3(BJ)_dispersion's_part_of_PBE0's_value_kJ_per_mol": 7.0}, "the_broken_bond_in_PBE0-D3(BJ)": {"ligand": "CO", "distances_Å": {"Al–C": 2.231}, "bond_order": 0.45, "relaxed_force_constant_N_per_m": 42, "ligand's_intrinsic_charge_e": 0.21, "ligand's_Bader_charge_e": -0.04, "electronic_energy_to_part_the_unrelaxed_fragments_kJ_per_mol": 50, "their_relaxation_afterwards_kJ_per_mol": {"the rest": -8, "the ligand": 0}}, "ceilings_on_the_rate": {"method": "A rough ceiling, as no path was searched: the equilibrium constant, times the rate at which the two products would rejoin if every collision of hard spheres 5 Å across did so, and at most kT/h. A barrier to rejoining, a change of spin or the need to line up makes the real rate lower, perhaps by powers of ten. It's the forward rate alone, in the high-pressure limit, so a small molecule at a reactor's pressure can be far slower, and a surface far faster. The rates aren't checked against measurements, and an error of 10 kJ/mol changes one 8-fold at 300 °C. The methods share their entropies, whose error can be tenfold too, and isn't in the spread.", "200 °C": {"log10_of_the_rate_per_s": {"ωB97M-V": 13.0, "PBE0-D3(BJ)": 13.0, "r²SCAN-D4": 12.8, "ωB97M(2)": 13.0, "CCSD(T)": 13.0}, "spread_across_methods_in_powers_of_ten": 0.2, "at the cap that kT/h sets": ["ωB97M-V", "PBE0-D3(BJ)", "ωB97M(2)", "CCSD(T)"]}, "300 °C": "In every method it's at the cap that kT/h sets, 10^13.1 per s, so the energies don't limit it.", "400 °C": "In every method it's at the cap that kT/h sets, 10^13.1 per s, so the energies don't limit it."}, "species": [{"species": "AlMe2Cl(CO)", "name": "carbonylchlorodimethylaluminium", "formula": "C3H6AlClO", "spin": "singlet", "starts_relaxed": {"by the learned potential": 32, "by DFT, until clearly higher": 2}, "in_PBE0-D3(BJ)": {"bonds_to_the_centre": [{"ligand": "Me", "count": 2, "distances_Å": {"Al–C": 1.951}, "bond_order": 0.8, "relaxed_force_constant_N_per_m": 227, "ligand's_intrinsic_charge_e": -0.39}, {"ligand": "Cl", "count": 1, "distances_Å": {"Al–Cl": 2.146}, "bond_order": 0.81, "relaxed_force_constant_N_per_m": 197, "ligand's_intrinsic_charge_e": -0.42}, {"ligand": "CO", "count": 1, "distances_Å": {"Al–C": 2.231}, "bond_order": 0.45, "relaxed_force_constant_N_per_m": 42, "ligand's_intrinsic_charge_e": 0.21}], "angles_degrees": {"C–Al–C": [100, 124], "C–Al–Cl": [90, 116]}, "centre's_charge_e": {"intrinsic": 0.98, "Bader": 2.35}, "dipole_moment_D": 2.93, "highest_filled_level_eV": -7.67, "orbital_gap_eV": 5.48, "zero_point_energy_kJ_per_mol": 209.7, "entropy_at_298_K_J_per_mol_K": 410, "strongest_harmonic_infrared_bands_[cm⁻¹,km/mol]": [[692, 100], [712, 89], [737, 124], [1221, 48], [2281, 170]], "atoms_Å": "Al 0.000 0.000 0.000; C 0.412 1.082 1.570; H -0.373 1.038 2.329; H 1.330 0.715 2.041; H 0.583 2.132 1.317; C 0.942 0.142 -1.703; H 1.126 1.182 -1.991; H 0.408 -0.348 -2.520; H 1.920 -0.344 -1.626; Cl -0.980 -1.871 0.378; C -1.955 0.909 -0.577; O -2.974 1.278 -0.849"}}, {"species": "AlMe2Cl", "name": "chlorodimethylaluminium (DMAC)", "formula": "C2H6AlCl", "spin": "singlet", "starts_relaxed": {"by the learned potential": 16, "by DFT, until clearly higher": 1}, "in_PBE0-D3(BJ)": {"bonds_to_the_centre": [{"ligand": "Me", "count": 2, "distances_Å": {"Al–C": 1.941}, "bond_order": 0.83, "relaxed_force_constant_N_per_m": 238, "ligand's_intrinsic_charge_e": -0.37}, {"ligand": "Cl", "count": 1, "distances_Å": {"Al–Cl": 2.114}, "bond_order": 0.94, "relaxed_force_constant_N_per_m": 235, "ligand's_intrinsic_charge_e": -0.39}], "angles_degrees": {"C–Al–C": [128], "C–Al–Cl": [116]}, "centre's_charge_e": {"intrinsic": 1.14, "Bader": 2.31}, "dipole_moment_D": 2.12, "highest_filled_level_eV": -7.92, "orbital_gap_eV": 7.22, "zero_point_energy_kJ_per_mol": 189.9, "entropy_at_298_K_J_per_mol_K": 350, "strongest_harmonic_infrared_bands_[cm⁻¹,km/mol]": [[454, 36], [693, 64], [722, 99], [748, 165], [1220, 48]], "atoms_Å": "Al 0.000 0.000 0.000; C -1.931 0.052 -0.186; H -2.400 -0.671 0.487; H -2.225 -0.234 -1.200; H -2.353 1.036 0.026; C 1.180 1.457 0.505; H 0.649 2.398 0.658; H 1.944 1.617 -0.261; H 1.714 1.215 1.428; Cl 0.928 -1.859 -0.391"}}, {"species": "CO", "name": "carbon monoxide", "formula": "CO", "smiles": "[C-]#[O+]", "spin": "singlet"}], "run_times": ["search over shapes, conformers and spins, with the learned potential OrbMol-v2, 3 runs (2 to 12 atoms): 11 to 37 s each on 4 vCPUs (AMD EPYC, Intel Xeon).", "PBE0-D3(BJ) relaxations and vibrations, in the DFT code, 3 runs (2 to 12 atoms): 6 to 143 s each on 4 vCPUs (AMD EPYC).", "single points in four functionals, with PBE0's charges and bond orders, in the DFT code, 3 runs (2 to 12 atoms): 9 to 77 s each on 4 vCPUs (AMD EPYC).", "CCSD(T) in a triple-zeta basis, and MP2 in a quadruple-zeta one, in the DFT code (12 atoms): 48 s on 16 vCPUs (AMD EPYC).", "CCSD(T) in a triple-zeta basis, and MP2 in a quadruple-zeta one, in the DFT code (10 atoms): 15 s on 8 vCPUs (AMD EPYC).", "CCSD(T) in a triple-zeta basis, and MP2 in a quadruple-zeta one, in the DFT code (2 atoms): 3 s on 4 vCPUs (AMD EPYC).", "PBE0-D3(BJ) single points of the two unrelaxed fragments, in the DFT code (10 atoms): 8 s on 4 vCPUs (AMD EPYC)."]}